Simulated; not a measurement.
{"formula": "K2Zn2CrSe4", "space_group": "C2/m", "property": "effective masses", "method": {"name": "r²SCAN+rVV10 without spin–orbit coupling or phonons, as the bare bands' conductivity masses, averaged over each edge's carriers at 300 K", "program": "The DFT code and BoltzTraP2 26.3.1", "known_error": "We have no test on magnets or on bands as narrow as its holes', whose masses depend strongly on the functional, and whose real carriers often hop as small polarons."}, "notes": ["A carrier's mass is the harmonic mean over directions.", "The distance to the next band is the least at one k-point, among the states within 0.1 eV of the edge.", "The moments are held in their order, which a real crystal may have lost at 300 K. Another order, even of nearly the same energy, can halve or double a heavy mass.", "Values are capped at 50 mₑ. A heavier mass is only rough, and the interpolation's noise can make it far too light.", "The remaining notes are on the crystal's structure and ground state.", "Without a U, the gap in r²SCAN+rVV10 of a compound with moments on an open d shell can be several times too narrow.", "r²SCAN+rVV10 can choose the wrong magnetic order, or give one to a crystal that really has none."], "caution": "Some of these results are doubtful; see the notes after them.", "structure": {"cell": {"a": 15.947, "b": 3.881, "c": 7.435, "beta": 107.64}, "sites": [["K", "4i", 0.1227, 0, 0.5377], ["Zn", "4i", 0.3283, 0, 0.0101], ["Cr", "2a", 0, 0, 0], ["Se", "4i", 0.2172, 0, 0.1988], ["Se", "4i", 0.4789, 0, 0.2151]], "relaxed_in": "r²SCAN+rVV10", "starting_structure": "a calculated one from the Alexandria database"}, "values": {"electron_mass_mₑ": 1.7, "electron_masses_by_direction_mₑ": {"along b": 0.56, "at 21° from the normal to the ab plane": "over 50", "along [10−1]": "over 50"}, "electron_density_of_states_mass_mₑ": 5.9, "effective_density_of_conduction_states_at_300_K_per_cm3": 3.6e+20, "distance_to_the_next_conduction_band_of_its_spin_eV": 1.15, "hole_mass_mₑ": 14, "hole_masses_by_direction_mₑ": {"at 9° from a": 6.6, "along b": 28, "at 9° from the normal to the ab plane": 41}, "hole_density_of_states_mass_mₑ": 11, "effective_density_of_valence_states_at_300_K_per_cm3": 9.6e+20, "distance_to_the_next_valence_band_of_its_spin_eV": 0.21}, "ground_state": {"method": "r²SCAN+rVV10", "program": "dft", "energy_above_hull_meV_per_atom": 8, "magnetic_order": "antiferromagnetic"}, "notes_on_the_results": {"notes": ["Electrons: 0.56 mₑ along b, 66 at 21° from the normal to the ab plane and 120 along [10−1], with a harmonic mean of 1.67. Their density-of-states mass, with all bands and valleys, is 5.92 mₑ. At the edge's own wavevector, the next band of its spin lies 1.64 eV higher. Among the states within 0.1 eV of the edge, that vertical distance falls to about 1.15 eV.", "The gap of these bands, 1.51 eV, is well under HSE06's, 3.04, but HSE06 can overstate the gaps of such compounds, so either may be the nearer.", "The magnetic cell is twice as large as the crystal's primitive cell. That folds the bands, so the next band can be the same one, brought from another wavevector."]}, "run_times": {"this_property": ["r²SCAN+rVV10 single point with band energies, 6 runs (18 atoms, 96 k-points, spin-polarised): from 22 s (bands at 2 k-points) to 2.7 min (bands at 320 k-points) on 16 vCPUs, summing to 8.7 min.", "BoltzTraP2, band interpolation and Boltzmann transport (18 atoms, 6 bands, 525 irreducible k-points): 4 s on 4 vCPUs (AMD EPYC).", "Together these used 2.3 vCPU-hours."]}}